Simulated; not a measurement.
{"formula": "Sc2Ni3Ge", "space_group": "R-3m", "property": "optical response and colour of a metal", "method": {"name": "r²SCAN", "program": "dft", "known_error": "In our tests on 21 metals, its reflectance near 633 nm missed the measured one by 4 percentage points in the median, but by 19 to 28 in copper, TiN and AuAl₂, and in an earlier test by 38 in VN."}, "notes": ["The spectrum is that of independent particles, without local fields or spin–orbit coupling. The free electrons' damping isn't calculated, but taken as 0.1 eV. The transitions between bands are smeared by 0.1 eV, and their lifetimes, which would smooth peaks and dips, are left out.", "A reflectance is a flat surface's at normal incidence, and the colour is that of its mirror reflection in daylight. They and ε are means over polarisations. The film is free-standing and has that mean ε, and the sunlight is AM1.5G. The sphere is far smaller than the wavelength, and a value for a range is a mean over photon energy. The dip is the lowest clear local minimum from 390 to 750 nm, and its place is only rough.", "The lowest plasmon is taken as the first energy at which ε₁ rises through zero with an ε₂ under 2, or under 5 if that zero is sharp. The strongest peak of energy loss can lie far higher. Over 8 eV ε₁ often grazes zero, so the plasmon can be many eV wide, and another zero could have counted. Its energy hasn't been tested against measurement."], "structure": {"cell": {"a": 4.979, "c": 11.789}, "sites": [["Sc", "6c", 0, 0, 0.3765], ["Ni", "9d", 0.5, 0, 0.5], ["Ge", "3a", 0, 0, 0]], "relaxed_in": "r²SCAN", "starting_structure": "a calculated one from the Alexandria database"}, "values": {"unscreened_plasma_energy_of_free_electrons_eV": 4.39, "least_unscreened_plasma_energy_over_polarisations_eV": 3.6, "polarisation_of_plasmon_and_onset": "along c", "lowest_plasmon_eV": 15.66, "interband_onset_eV": null, "reflectance_percent": {"450 nm": 45, "550 nm": 53, "633 nm": 54, "650 nm": 55}, "permittivity_at_633_nm": {"ε1": -3.5, "ε2": 16}, "dip_in_reflectance": {"wavelength_nm": 430, "reflectance_percent": 43}, "interband_ε2": {"0.5 eV": 88, "0.75 eV": 53, "1 eV": 31, "1.25 eV": 26, "1.5 eV": 24, "2 eV": 16, "3 eV": 12, "5 eV": 7.3}, "plasmonic_quality_−ε1/ε2_at_633_nm": 0.22, "colour_CIELAB": {"L*": 77, "a*": -1, "b*": 7, "C*": 7}, "sunlight_absorbed_by_an_opaque_piece_percent": 39, "daylight_through_a_10_nm_film_percent": 30, "width_of_hyperbolic_range_eV": 0.0, "absorption_of_a_small_sphere_in_water_um2_per_um3": {"400 to 700 nm": 19, "700 to 1350 nm": 4.8}, "mean_interband_ε2_from_800_to_2500_nm": 40}, "ground_state": {"method": "r²SCAN", "program": "dft", "energy_above_hull_meV_per_atom": 41, "magnetic_order": "none"}, "notes_on_the_results": {"notes": ["The free electrons' plasma energy is 4.39 eV (3.6 across c and 5.7 along c). The plasmon is given for light polarised along c, where the crystal conducts best. That polarisation's ε₁ first rises through zero at 2.60 eV, but with an ε₂ of 9.7 that is too damped to count as a plasmon. The lowest zero that is sharp, or has little loss, is the plasmon at 15.66 eV.", "For light polarised along c, the ε₂ of the transitions between bands is already over 1 at 0.3 eV, the lowest energy that is looked at, so no onset is given. A clear window, in which it stays under 1 just above the plasmon, is looked for only where the plasmon lies under 5 eV.", "At 633 nm, by axis, ε is −4.4 + 18i across c and −1.7 + 11i along c. Depending on the polarisation, it reflects 57% across c and 47% along c, a contrast of 10 points.", "The absorption of a small sphere of it in water has no strong, clear peak between 0.5 and 5 eV, but rises to 72 μm² per μm³ by 5 eV. The sphere's plasmon needs ε₁ near −3.5 and a small ε₂.", "From 2.61 eV to 2.97 eV, ε₁ is negative for one polarisation and positive for another, and that is the widest of several such stretches. But to count as hyperbolic it has to be larger in size than ε₂ in both, and no such range is 0.05 eV wide. Within that stretch it comes nearest at 2.72 eV, where ε is −1.9 + 12i across c and 2.0 + 10i along c.", "The remaining notes are on the crystal's structure and ground state.", "Another structure of this formula, one from Alexandria in space group P6_3/mmc, lies 33 meV per atom below the crystal."]}, "run_times": {"this_property": ["r²SCAN single point with independent-particle optics (6 atoms, 9×9×9 k-mesh, 99 bands, k·p interpolation between the k-points): 2.4 min on 4 vCPUs (Intel Xeon)."]}}